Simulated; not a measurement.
{"formula": "PdPt5Ga2", "space_group": "Pbam", "property": "optical response and colour of a metal", "method": {"name": "r²SCAN", "program": "dft", "known_error": "In our tests on 21 metals, its reflectance near 633 nm missed the measured one by 4 percentage points in the median, but by 19 to 28 in copper, TiN and AuAl₂, and in an earlier test by 38 in VN."}, "notes": ["The spectrum is that of independent particles, without local fields or spin–orbit coupling. The free electrons' damping isn't calculated, but taken as 0.1 eV. The transitions between bands are smeared by 0.1 eV, and their lifetimes, which would smooth peaks and dips, are left out.", "A reflectance is a flat surface's at normal incidence, and the colour is that of its mirror reflection in daylight. They and ε are means over polarisations. The film is free-standing and has that mean ε, and the sunlight is AM1.5G. The sphere is far smaller than the wavelength, and a value for a range is a mean over photon energy.", "The lowest plasmon is taken as the first energy at which ε₁ rises through zero with an ε₂ under 2, or under 5 if that zero is sharp. The strongest peak of energy loss can lie far higher. Over 8 eV ε₁ often grazes zero, so the plasmon can be many eV wide, and another zero could have counted. Its energy hasn't been tested against measurement."], "values": {"unscreened_plasma_energy_of_free_electrons_eV": 3.93, "least_unscreened_plasma_energy_over_polarisations_eV": 3.69, "polarisation_of_plasmon_and_onset": "along a", "lowest_plasmon_eV": 21.11, "interband_onset_eV": null, "reflectance_percent": {"450 nm": 64, "550 nm": 64, "633 nm": 62, "650 nm": 61}, "permittivity_at_633_nm": {"ε1": 11, "ε2": 41}, "interband_ε2": {"0.5 eV": 23, "0.75 eV": 26, "1 eV": 28, "1.25 eV": 25, "1.5 eV": 28, "2 eV": 41, "3 eV": 17, "5 eV": 6.4}, "colour_CIELAB": {"L*": 84, "a*": -2, "b*": 1, "C*": 2}, "sunlight_absorbed_by_an_opaque_piece_percent": 41, "daylight_through_a_10_nm_film_percent": 10, "width_of_hyperbolic_range_eV": 0.0, "absorption_of_a_small_sphere_in_water_um2_per_um3": {"400 to 700 nm": 9.8, "700 to 1350 nm": 3.4}, "mean_interband_ε2_from_800_to_2500_nm": 26}, "structure": {"cell": {"a": 5.511, "b": 11.029, "c": 3.916}, "sites": [["Pd", "2a", 0, 0, 0], ["Pt", "2c", 0, 0.5, 0], ["Pt", "4g", 0.0048, 0.2511, 0], ["Pt", "4h", 0.2498, 0.6255, 0.5], ["Ga", "4h", 0.2469, 0.8763, 0.5]], "relaxed_in": "r²SCAN", "starting_structure": "a calculated one from the Alexandria database"}, "ground_state": {"method": "r²SCAN", "program": "dft", "energy_above_hull_meV_per_atom": 27, "magnetic_order": "none"}, "notes_on_the_results": {"notes": ["The free electrons' plasma energy is 3.93 eV (4.2 along a, 3.9 along b and 3.7 along c). The plasmon is given for light polarised along a, where the crystal conducts best. That polarisation's ε₁ first rises through zero at 0.71 eV, but with an ε₂ of 29 that is too damped to count as a plasmon. The lowest zero that is sharp, or has little loss, is the plasmon at 21.11 eV.", "Up to 8 eV, the mean ε₂ of the transitions between bands has local peaks of 41 at 2.0 eV and 7.0 at 6.8 eV. For light polarised along a, the ε₂ of the transitions between bands is already over 1 at 0.3 eV, the lowest energy that is looked at, so no onset is given. A clear window, in which it stays under 1 just above the plasmon, is looked for only where the plasmon lies under 5 eV.", "The absorption of a small sphere of it in water has no strong, clear peak between 0.5 and 5 eV, but rises to 76 μm² per μm³ by 5 eV. The sphere's plasmon needs ε₁ near −3.5 and a small ε₂.", "From 7.67 eV to 8 eV, the highest that is looked at, ε₁ is negative for one polarisation and positive for another, and that is the widest of several such stretches. But to count as hyperbolic it has to be larger in size than ε₂ in both, and no such range is 0.05 eV wide. Within that stretch it comes nearest at 7.88 eV, where ε is −0.07 + 5.6i along a, −0.11 + 5.6i along b and 0.21 + 5.5i along c."]}, "run_times": {"this_property": ["r²SCAN single point with independent-particle optics (16 atoms, 252 k-points, 126-point k-mesh for the optics, 269 bands, k·p interpolation between the k-points): 6.8 min on 4 vCPUs (Intel Xeon)."]}}